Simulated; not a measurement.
{"formula": "Li10B14O25Cl2", "space_group": "F23", "property": "elastic stiffness", "method": {"name": "r²SCAN, from the stresses under strains of about 1% with the atoms relaxed, at 0 K", "program": "dft", "known_error": "In our tests of r²SCAN on semiconductors and insulators without moments, the bulk modulus was typically 6% from the measured one (167 crystals), and the shear modulus 4%, mostly too high (57)."}, "notes": ["The constants are the independent ones, in Voigt's notation.", "The first three moduli are a polycrystal's, as Hill's means of Reuss's and Voigt's bounds, and they give the sound speeds and the Debye temperature. The hydrostatic bulk modulus is a single crystal's, in the limit of zero pressure. The minimum conductivity is Cahill's estimate of what vibrations alone would carry in the same solid fully disordered, at high temperature, and isn't the crystal's.", "An elastically stable crystal can still have unstable vibrations.", "The remaining notes are on the crystal's structure and ground state.", "The gap in r²SCAN is typically 20 to 30% too narrow, by our tests."], "values": {"bulk_modulus_GPa": 107, "shear_modulus_GPa": 80.9, "young_modulus_GPa": 194, "poisson_ratio": 0.2, "elastically_stable": true, "elastic_constants_GPa": {"C11": 200, "C12": 60.2, "C44": 89.3}, "density_g_per_cm3": 2.6, "hydrostatic_bulk_modulus_GPa": 107, "bulk_modulus_bounds_GPa": [107, 107], "shear_modulus_bounds_GPa": [80.3, 81.5], "universal_anisotropy_index": 0.07, "bulk_over_shear_modulus": 1.32, "young_moduli_along_x_y_z_GPa": [172, 172, 172], "linear_compressibilities_along_x_y_z_per_TPa": [3.12, 3.12, 3.12], "longitudinal_sound_speed_km_per_s": 9.09, "transverse_sound_speed_km_per_s": 5.58, "mean_sound_speed_km_per_s": 6.16, "debye_temperature_K": 893, "minimum_lattice_thermal_conductivity_W_per_m_K": 2.7}, "structure": {"cell": {"a": 12.093}, "sites": [["Li", "16e", 0.1153, 0.1153, 0.1153], ["Li", "24f", 0.2929, 0, 0], ["B", "16e", 0.3309, 0.3309, 0.3309], ["B", "16e", 0.8507, 0.8507, 0.8507], ["B", "24g", 0.5007, 0.25, 0.25], ["O", "4c", 0.25, 0.25, 0.25], ["O", "48h", 0.0677, 0.1507, 0.7719], ["O", "48h", 0.0702, 0.2316, 0.3477], ["Cl", "4a", 0, 0, 0], ["Cl", "4b", 0.5, 0.5, 0.5]], "relaxed_in": "r²SCAN", "starting_structure": "a calculated one from the Materials Project"}, "ground_state": {"method": "r²SCAN", "program": "dft", "energy_above_hull_meV_per_atom": 0, "magnetic_order": "none"}, "run_times": {"this_property": ["r²SCAN relaxation in a fixed cell for the elastic constants, 3 runs (51 atoms, 4×4×4 k-mesh): from 15 s (2 steps) to 70 s (5 steps) on 16 vCPUs (AMD EPYC), summing to 2.4 min."]}}